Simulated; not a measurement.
{"formula": "K2Ni2(SO4)3", "space_group": "P2_13", "property": "relaxed structure and formation energy", "method": {"name": "r²SCAN+U (U = 2.4 eV on Ni)", "program": "dft", "known_error": "On oxides and halides with a U in our tests, it missed measured formation enthalpies by 0.03 eV per atom and volumes by 1% on average. Its competing phases and elements may have used any of our builds. Put on one zero, their energies agreed within 0.13 meV per atom in nine of ten, but about one magnetic run in fifty ended in another state."}, "notes": ["A learned potential took the relaxation's first steps, and DFT finished it. No distortion of lower symmetry was looked for, except any that an order of spins or orbitals brings, so the crystal may be unstable against one.", "The hull is built from a list of measured and predicted phases of these elements, in the same method. Most of those were relaxed by a learned potential and then loosely by DFT, which in a few left the potential's cell as it was.", "The energies of the metals with a U, and of O₂, F₂ and Cl₂, each have a shift that is fitted to measured formation enthalpies.", "A label such as K1 counts that element's sites, in the structure's order.", "The formation energy is relative to bcc K, Ni's fitted energy, orthorhombic S₈ and O₂'s fitted energy.", "Our list of phases has no other structure of this formula, so none was compared.", "In our tests on oxides of divalent Mn or Ni, the gap in r²SCAN with a U was mostly too narrow, by up to 1.8 eV.", "r²SCAN+U can choose the wrong magnetic order, or give one to a crystal that really has none."], "caution": "Some of these results are doubtful; see the notes after them.", "values": {"formation_energy_eV_per_atom": -1.753, "energy_above_hull_meV_per_atom": 0, "band_gap_eV": 4.25, "gap_is_direct": true, "least_direct_gap_eV": 4.25, "density_g_per_cm3": 3.36, "volume_Å3_per_atom": 12.59, "magnetic_order": "antiferromagnetic", "kind_of_order_is_decided_in_this_method": false, "net_moment_μB_per_formula_unit": 0.0, "dimensions_of_bonding": 3, "is_polar": false, "nearest_neighbours_Å": {"S–O": 1.47, "Ni–O": 2.03, "K–O": 2.82}, "neighbours": {"K1": "9 O (3 at 2.82, 3 at 2.93 and 3 at 3.06 Å) [3 more O at 3.49 Å]", "K2": "15 O at 2.87 to 3.29 Å", "Ni1": "6 O (3 at 2.03 and 3 at 2.06 Å) [NiO₆ octahedron, angles 82 to 95°]", "Ni2": "6 O (3 at 2.05 and 3 at 2.10 Å) [NiO₆ octahedron, angles 86 to 95°]", "S": "4 O (2 at 1.47, 1 at 1.48 and 1 at 1.49 Å)", "O1": "1 S at 1.48 Å, 1 Ni at 2.06 Å (S–O–Ni 147°) and 3 K (1 at 3.04, 1 at 3.06 and 1 at 3.23 Å)", "O2": "1 S at 1.49 Å, 1 Ni at 2.05 Å (S–O–Ni 126°) and 2 K at 2.82 and 3.29 Å", "O3": "1 S at 1.47 Å, 1 Ni at 2.10 Å (S–O–Ni 165°) and 2 K at 2.93 and 3.04 Å", "O4": "1 S at 1.47 Å, 1 Ni at 2.03 Å (S–O–Ni 145°) and 1 K at 2.87 Å"}, "shortest_distances_of_other_pairs_Å": {"K–S": 3.38, "K–Ni": 3.75}, "lowest_mixture_of_other_formulas": [{"formula": "NiSO4", "space_group": "Cmcm", "share_of_atoms": 0.632, "formation_energy_eV_per_atom": -1.521, "structure_is_from": "the Materials Project"}, {"formula": "K2SO4", "space_group": "Pnma", "share_of_atoms": 0.368, "formation_energy_eV_per_atom": -2.132, "structure_is_from": "the Materials Project"}], "energy_above_that_mixture_meV_per_atom": -7}, "measured": ["Measured at an unlisted temperature: a = 9.843 Å (Physics and Chemistry of Minerals 17, 1986; COD 1560110). The relaxed volume is 0.3% larger. In the measured cell, the relaxed fractional coordinates put every atom within 0.10 Å of its measured place.", "The measured magnetic order is antiferromagnetic, at 0.1 K, by neutron diffraction, on coaligned single crystals (Yao et al., arXiv:2303.16384, 2023).", "The measured Néel temperature is about 1.1 K, by magnetic susceptibility, on a single crystal (Yao et al., arXiv:2303.16384, 2023).", "The measured refractive index is 1.62, on an annealed powder (Swanson et al., NBS Monograph 25, Section 6, 1968).", "A real order can be non-collinear, or repeat over a longer distance than any of the few arrangements that are calculated.", "Measured: volume 12.55 Å³/atom (diffraction)."], "structure": {"cell": {"a": 9.853}, "sites": [["K", "4a", 0.0499, 0.0499, 0.0499], ["K", "4a", 0.8151, 0.8151, 0.8151], ["Ni", "4a", 0.3358, 0.3358, 0.3358], ["Ni", "4a", 0.5938, 0.5938, 0.5938], ["S", "12b", 0.0207, 0.2175, 0.3774], ["O", "12b", 0.0049, 0.5547, 0.7562], ["O", "12b", -0.0003, 0.0757, 0.3308], ["O", "12b", 0.0357, 0.8101, 0.2256], ["O", "12b", 0.096, 0.8349, 0.7422]], "relaxed_in": "r²SCAN+U (U = 2.4 eV on Ni)", "before_relaxation": {"source": "a measured one from the Crystallography Open Database", "space_group": "P2_13", "cell": {"a": 9.843}, "sites": [["K", "4a", 0.0488, 0.0488, 0.0488], ["K", "4a", 0.8149, 0.8149, 0.8149], ["Ni", "4a", 0.3354, 0.3354, 0.3354], ["Ni", "4a", 0.5992, 0.5992, 0.5992], ["S", "12b", 0.0191, 0.2171, 0.3764], ["O", "12b", 0.0013, 0.5585, 0.759], ["O", "12b", 0.0035, 0.0756, 0.3293], ["O", "12b", 0.0384, 0.8079, 0.2269], ["O", "12b", 0.095, 0.8386, 0.7465]]}}, "notes_on_the_results": {"notes": ["Through its 6 O, each Ni shares corners with 6 S. Through its 4 O, S shares corners with 4 Ni. That count leaves out K.", "The relaxed crystal is itself among the listed phases, one from the Materials Project, and the Materials Project or the COD lists a sample in its space group.", "The magnetic order is undecided, since the lowest states are too close to rank with confidence.", "Occupations of the d shells' natural orbitals, out of 1 for each spin, with U = 2.4 eV on Ni: Ni1, majority 1.00 × 3, 0.99 × 2 and minority 1.00 × 3, 0.11 × 2; Ni2, majority 1.00 × 3, 0.99 × 2 and minority 1.00 × 3, 0.11 × 2.", "The band gap is direct, at M."]}, "run_times": {"relaxation_and_ground_state": ["The learned potential PET-OMat, first guess at the structure, which DFT may not use (76 atoms): 13 s on 4 vCPUs (AMD EPYC).", "r²SCAN+U single point, 26 runs (spin-polarised): from 12 s (76 atoms, 2×2×2 k-mesh, light settings) to 2.2 min (76 atoms, 54 k-points) on 16 vCPUs, summing to 13 min.", "r²SCAN+U single point (76 atoms, 2×2×2 k-mesh, light settings): 23 s on 4 vCPUs (Intel Xeon).", "r²SCAN+U relaxation (76 atoms, 3×3×3 k-mesh, spin-polarised, 6 steps): 1.8 min on 16 vCPUs (Intel Xeon).", "r²SCAN+U single point with band energies, 2 runs (76 atoms, 54 k-points, spin-polarised): 4.3 min (bands at 58 k-points) and 4.7 min (bands at 26 k-points) on 16 vCPUs.", "Together these used 6.4 vCPU-hours."]}}